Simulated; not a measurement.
{"formula": "Sc2O3", "space_group": "Ia-3", "property": "point defect", "of": {"defect": "interstitial Ta"}, "method": {"name": "DD-RSH-CAM supercell at one k-point, with the atoms relaxed from where r²SCAN left them after a search in PBEsol, and corrected for its size, with r²SCAN's changes of energy in a larger supercell of 160 atoms", "program": "VASP 6.6.1, with our DFT code for the band gap and the permittivities, and pydefect 0.10.1 for the correction", "known_error": "Only four levels of V to Ni in semiconductors were checked, which were 0.5 eV from measured ones on average and up to 1.2; those tests had no larger supercell, no relaxation in the hybrid and no 4d or 5d guest. This method failed a later check on impurities of many sorts, though it would have passed without the cases in Ge. It missed 6 of 24 measured levels, and we allowed at most a fifth. With each missed one put at a band edge, it was off by 19% of the gap on average, and a guess of mid-gap by 28%. That leaves out 82 more, which it hadn't settled or hadn't been run for. Of the 17 in hosts other than Ge it missed 3, and was off by 14%, against that guess's 25%."}, "notes": ["Each charge's spin was chosen at a k-point that splits degenerate levels, and in PBEsol unless another came close there, so a higher one may be the true one. Only its likeliest places were calculated, so a lower one may have been missed. Only the nearest neighbours are listed, so longer bonds may be left out.", "Spin–orbit coupling is left out, though it is strong in the 5d shell of Ta, so any level or spin that involves that shell is less sure.", "The remaining notes are on the crystal's structure and ground state.", "The gap in r²SCAN is typically 20 to 30% too narrow, by our tests."], "caution": "Some of these results are doubtful; see the notes after them.", "structure": {"cell": {"a": 9.836}, "sites": [["Sc", "8a", 0, 0, 0], ["Sc", "24d", 0.2859, 0, 0.25], ["O", "48e", 0.0955, 0.1415, 0.6312]], "relaxed_in": "r²SCAN", "starting_structure": "a measured one from the Crystallography Open Database"}, "values": {"host_band_gap_eV": 7.29, "stable_charges": [5, 4, 3, 2, 1, 0, -1], "transition_levels": [{"charges": "+5/+4", "above_valence_band_eV": 3.4, "below_conduction_band_eV": 3.88}, {"charges": "+4/+3", "above_valence_band_eV": 4.01, "below_conduction_band_eV": 3.28}, {"charges": "+3/+2", "above_valence_band_eV": 4.24, "below_conduction_band_eV": 3.05}, {"charges": "+2/+1", "above_valence_band_eV": 5.02, "below_conduction_band_eV": 2.27}, {"charges": "+1/0", "above_valence_band_eV": 5.18, "below_conduction_band_eV": 2.11}, {"charges": "0/-1", "above_valence_band_eV": 6.16, "below_conduction_band_eV": 1.12}], "capture_of_a_carrier": {"charge_before": 5, "captures": "electron", "zero_phonon_line_eV": 3.88, "relaxation_energy_eV": 1.19, "mean_phonon_energy_meV": 71, "huang_rhys_factor": 16.7, "classical_barrier_to_nonradiative_capture_eV": 1.53, "emission_peak_if_radiative_eV": 2.7, "emission_width_at_300_K_eV": 0.73}}, "ground_state": {"method": "r²SCAN", "program": "our DFT code", "energy_above_hull_meV_per_atom": 0, "magnetic_order": "none"}, "notes_on_the_results": {"notes": ["Charges from +5 to −1 were calculated, in a supercell of 80 atoms whose images lie 9.8 Å apart. There, at one mean-value k-point, away from Γ, VASP relaxed 25 defect structures with PBEsol, and then, with r²SCAN, the best at each charge that the defect held. A relaxation stops, often at its first step in the second functional, once it is predicted to gain under 4 meV more in the first or 8 meV in the second, and that gain is counted. One that runs out of steps may have up to 50 meV left. The size correction (after Kumagai and Oba) uses a static permittivity of 15.6.", "VASP then relaxed the perfect cell and seven of the defect's structures in DD-RSH-CAM, on the same lattice. The perfect cell's atoms moved by up to 0.02 Å, which gained 0.05 eV, and the defect's structures were given the same moves beforehand. The valence-band top is the perfect cell's highest level, moved by r²SCAN's step from its k-point to the true top. The gap of 7.29 eV is DD-RSH-CAM's by our DFT code on r²SCAN's structure, plus the 0.05 eV by which relaxing widened it at the cell's k-point. DD-RSH-CAM's share of exact exchange falls from 100% at short range to 24% at long range, which is the inverse of the crystal's electronic permittivity, and is half way between at 0.3 Å.", "With r²SCAN, VASP also relaxed the states that are stable or nearly so in a larger supercell, of 160 atoms whose images lie 13.9 Å apart, and corrected them likewise. That changed their energies by −0.09 eV at +5, −0.08 eV at +4, −0.06 eV at +3, −0.06 eV at +2, −0.03 eV at +1, −0.03 eV at 0 and −0.04 eV at −1. DD-RSH-CAM wasn't run in that cell, and its energies at those charges are given the same changes.", "As the Fermi level rises through the gap, the defect's charge goes from +5 to +4, then +3, then +2, then +1, then 0, then −1. (+5/+4) lies 3.40 eV above the valence-band top and 3.88 eV below the conduction-band bottom. (+4/+3) lies 4.01 eV above the valence-band top and 3.28 eV below the conduction-band bottom. (+3/+2) lies 4.24 eV above the valence-band top and 3.05 eV below the conduction-band bottom. (+2/+1) lies 5.02 eV above the valence-band top and 2.27 eV below the conduction-band bottom. (+1/0) lies 5.18 eV above the valence-band top and 2.11 eV below the conduction-band bottom. (0/−1) lies 6.16 eV above the valence-band top and 1.12 eV below the conduction-band bottom.", "Counting from the valence-band top, the study from r²SCAN's energies, in HSE06's gap of 5.7 eV, has (+5/+4) at 2.54 eV; (+4/+3) at 3.19 eV; (+3/+2) at 3.36 eV; (+2/+1) at 3.76 eV; (+1/0) at 4.13 eV; (0/−1) at 4.92 eV. That puts (+5/+4) 3.16 eV, (+4/+3) 2.50 eV, (+3/+2) 2.34 eV, (+2/+1) 1.93 eV, (+1/0) 1.57 eV and (0/−1) 0.78 eV below HSE06's conduction-band bottom.", "At a charge of +3, with two unpaired electrons and 68% of the atoms' spin on one Ta, it has 6 O at 2.05 to 2.17 Å. At a charge of +2, with three unpaired electrons and 67% of the atoms' spin on one Ta, it has 6 O at 2.13 to 2.19 Å and 1 Sc at 2.59 Å. At a charge of +4, with one unpaired electron and 63% of the atoms' spin on one Ta, it has 6 O at 1.98 to 2.10 Å. At a charge of +1, it has 6 O at 2.15 Å. At a charge of +5, it has 6 O at 1.94 to 2.02 Å, and one Sc atom has moved 0.7 Å away from it.", "The defect's own relaxation in DD-RSH-CAM gained 0.09 eV at +5, 0.06 eV at +4, 0.04 eV at +3, 0.04 eV at +2, 0.03 eV at +1, 0.02 eV at 0 and 0.03 eV at −1.", "At a charge of +5 the defect can capture an electron from the conduction-band bottom, which frees 3.88 eV. The atoms then move, by 1.7 amu^½ Å in mass-weighted distance, and give 1.19 eV to phonons, so the emission peaks at 2.70 eV. Of that relaxation, 0.33 eV is the correction for the cell's size, mostly for the ions' polarisation beyond it. The motion and its forces are only those within the cell. By the forces that set off that motion, the phonons' mean energy is 71 meV, and so the Huang–Rhys factor is 17. That makes the band 0.68 eV wide at half its height in the cold, and 0.73 eV at 300 K. The two states' parabolas cross 1.5 eV up, which is the classical barrier to capture without light. Any error in DD-RSH-CAM's gap passes into these energies. Stiff modes rule the phonons' mean energy, so the Huang–Rhys factor is a lower bound. This isn't the light of a transition within Ta's own d or f shells, which wasn't calculated. This hybrid's light wasn't checked against measurement.", "Where Ta has a partly filled d or f shell, its levels are less sure, since its starting structures and spins come from semilocal functionals, and a hybrid too can misplace such a shell. At a charge of +5 the correction for the cell's size is 3.9 eV. It takes the charge as a point, and hasn't been tested here at so high a charge, so what rests on that state is less sure than usual.", "The charges +3 and +1 are stable by 0.12 eV at most, which is within this method's error, so they may not all be stable. In our tests on nine oxides of Zn, Cd or main-group metals, DD-RSH-CAM's gap was always wider than the measured one, by 0.7 eV on average. So this gap may be too wide, and levels may lie nearer one edge or both than is given.", "The functionals r²SCAN, HSE06 and DD-RSH-CAM agree that this defect can turn positive (a donor level) or negative (an acceptor level), and that it is stable at a charge of +5, +4, +3, +2, +1, 0 and −1. A level counts here however deep it is, and needn't dope the crystal. Of the levels that can be compared, (0/−1) differs most: r²SCAN, HSE06 and DD-RSH-CAM put it 86%, 90% and 84% of the way up their gaps, and differ by 6% of the gap. These results aren't independent: each hybrid starts from r²SCAN's structures and spins and tries no other charge, and r²SCAN takes HSE06's band edges.", "Across a series of dopants between the atoms in this crystal, r²SCAN, HSE06 and DD-RSH-CAM mostly agree on the trend of the levels that all three give as values. Among 12 dopants, 86 pairs of those levels have the same charges and lie at least 5% of the gap apart in some functional, and all three put 81 of these pairs in the same order. That leaves out any level that one of them doesn't settle, on which they may agree less. On whether a dopant can turn positive, negative, both or neither anywhere in the gap, they agree for 13 of the 13 whose stable charges all three give.", "The remaining notes are on the crystal's structure and ground state.", "Only estimates put some other structures of this formula higher, so one may still be lower. They rest partly on a stored DFT result in ABINIT's r²SCAN, shifted by a fit to the scale of our DFT code's r²SCAN, and partly on a structure that a learned potential relaxed, and DFT didn't."]}, "run_times": {"this_property": ["Our DFT code, r²SCAN DFPT permittivity and Born charges with their ground state (40 atoms, 3×3×3 k-mesh, further k-points of its own for the field's response): 35 s on 16 vCPUs (AMD EPYC).", "Our DFT code, RPA@r²SCAN dielectric matrix at one q-point with its ground state (40 atoms, 1 k-point, 1,985 empty bands, 150 eV screening cutoff): 77 s on 16 vCPUs (Intel Xeon).", "Our DFT code, DD-RSH-CAM single point (40 atoms, 3×3×3 k-mesh): 1.9 min on 16 vCPUs (AMD EPYC).", "Our DFT code, DD-RSH-CAM's screened stand-in single point with band energies (40 atoms, 3×3×3 k-mesh, bands at 3 k-points): 4.7 min on 16 vCPUs (Intel Xeon).", "Our DFT code, r²SCAN single point (40 atoms, 3×3×3 k-mesh): 9 s on 4 vCPUs (AMD EPYC).", "Our DFT code, HSE06 single point with band energies (40 atoms, 3×3×3 k-mesh, bands at 3 k-points): 2.1 min on 16 vCPUs (AMD EPYC).", "Our DFT code, r²SCAN single point with band energies (40 atoms, 4×4×4 k-mesh, bands at 4 k-points): 6 s on 16 vCPUs (AMD EPYC).", "Our DFT code, r²SCAN DFPT Γ-point phonons, permittivity and Born charges with their ground state (40 atoms, 3×3×3 k-mesh, further k-points of its own for the field's response): 77 s on 16 vCPUs (AMD EPYC).", "pydefect, finite-size charge corrections, 46 runs: 2 to 4 s each on 4 vCPUs, summing to 1.8 min.", "Its runs, timed or not, include those on the perfect crystal, and the semilocal search for the defect's structures."]}}